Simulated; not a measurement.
{"series": "Loss of OiPr from MCl4(OiPr) as a radical, in the gas", "what_changes": "the central atom, M", "about": "These values are gathered from the members' own records, and the series may have further members that aren't given here. A pair of members is compared in the methods that have both. The methods disagree on it if two put it in opposite orders, each by more than any stated margin, and it's otherwise too close to tell if one is within that margin. Signs are counted likewise. A percentage is null where the mean size is within the margin. Agreement between methods doesn't show that they're right.", "quantities": [{"quantity": "the reaction's enthalpy at 298 K, in kJ/mol", "methods_and_checks": ["Single points, in Gaussian bases, on PBE0-D3(BJ) structures, with shared vibrational and spin–orbit terms. CCSD(T) is in a triple-zeta basis, with MP2's correction to quadruple zeta. A member may never have been made. The check that follows covers only the members that are marked as within it. On 30 measured transition metals' bond enthalpies (nearly all to F, Cl or methyl, and none of them to Zr or Hf), ωB97M-V is off by a mean of 18 kJ/mol (4.8%), and passes the marks that were set beforehand."], "members": [{"member": "NbCl4(OiPr)", "note": "ωB97M-V's reaction energy is 28 kJ/mol below CCSD(T)'s 355 (both electronic), so the main value is unsure.", "ωB97M-V": 316.3, "PBE0-D3(BJ)": 317.3, "r²SCAN-D4": 332.2, "ωB97M(2)": 344.2, "CCSD(T)": 344.0}, {"member": "TaCl4(OiPr)", "ωB97M-V": 390.4, "PBE0-D3(BJ)": 386.9, "r²SCAN-D4": 392.3, "ωB97M(2)": 411.7, "CCSD(T)": 415.0}, {"member": "MoCl4(OiPr)", "note": "ωB97M-V's reaction energy is 25 kJ/mol below CCSD(T)'s 261 (both electronic), so the main value is unsure.", "ωB97M-V": 225.8, "PBE0-D3(BJ)": 226.2, "r²SCAN-D4": 240.6, "ωB97M(2)": 256.4, "CCSD(T)": 251.0}], "agreement": {"margin": 4.0, "all methods": {"on_each_member's_sign": {"agree": 3, "disagree": 0}, "on_each_pair's_order": {"agree": 3, "disagree": 0}}, "PBE0-D3(BJ) against ωB97M-V": {"on_each_member's_sign": {"agree": 3, "disagree": 0}, "on_each_pair's_order": {"agree": 3, "disagree": 0}, "mean_difference": -0.7, "mean_absolute_difference_as_percent_of_the_mean_size": 0.5, "mean_absolute_difference_in_changes_between_members_as_percent_of_their_mean_size": 2.7}, "r²SCAN-D4 against ωB97M-V": {"on_each_member's_sign": {"agree": 3, "disagree": 0}, "on_each_pair's_order": {"agree": 3, "disagree": 0}, "mean_difference": 10.9, "mean_absolute_difference_as_percent_of_the_mean_size": 3.5, "mean_absolute_difference_in_changes_between_members_as_percent_of_their_mean_size": 8.5}, "ωB97M(2) against ωB97M-V": {"on_each_member's_sign": {"agree": 3, "disagree": 0}, "on_each_pair's_order": {"agree": 3, "disagree": 0}, "mean_difference": 26.6, "mean_absolute_difference_as_percent_of_the_mean_size": 8.6, "mean_absolute_difference_in_changes_between_members_as_percent_of_their_mean_size": 5.7}, "CCSD(T) against ωB97M-V": {"on_each_member's_sign": {"agree": 3, "disagree": 0}, "on_each_pair's_order": {"agree": 3, "disagree": 0}, "mean_difference": 25.8, "mean_absolute_difference_as_percent_of_the_mean_size": 8.3, "mean_absolute_difference_in_changes_between_members_as_percent_of_their_mean_size": 1.9}}}, {"quantity": "the length of the bond that breaks, in Å", "methods_and_checks": ["Relaxed in PBE0-D3(BJ), in the DFT code. On 33 measured gas-phase bond lengths, PBE0-D3(BJ) is off by a mean of 0.009 Å (0.5%), and passes the marks that were set beforehand."], "members": [{"member": "NbCl4(OiPr)", "PBE0-D3(BJ)": 1.828}, {"member": "TaCl4(OiPr)", "PBE0-D3(BJ)": 1.809}, {"member": "MoCl4(OiPr)", "PBE0-D3(BJ)": 1.767}]}]}